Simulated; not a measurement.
{"material": "A free film of polar orthorhombic (Pca2₁) HfO2 with (110) faces, 8 layers of cations thick, in a 2×1 cell, at its crystal's own lattice, bare", "series": ["A free film of polar orthorhombic (Pca2₁) HfO2 with (110) faces, 8 layers of cations thick, at its crystal's own lattice, bare. What changes is the cell, in which a larger one allows more reconstructions.", "A free film of a compound in the phase polar orthorhombic (Pca2₁) with (110) faces, 8 layers of cations thick, in a 2×1 cell, at its crystal's own lattice, bare. What changes is the compound."], "method": "Plane-wave PAW DFT in VASP 6.6.1, with static nuclei and a 600 eV cutoff, on a neutral periodic film of Hf32O64 with 14 Å of vacuum and a dipole correction. It was cut from the crystal's r²SCAN+rVV10 structure (indexed on a cell of 5.225, 5.015 and 5.038 Å at 90.0°, 90.0° and 90.0°), with a face of 10.076 × 7.242 Å at 90.0°. Energies are on a 1×1 k-mesh that is shifted off Γ. Levels are on a 1×2 one with Γ, which can miss a band's edge, and so are HSE06's energies, as differences from r²SCAN+rVV10's. One-shot HSE06 is HSE06's energy and levels on r²SCAN+rVV10's orbitals, without self-consistency. There is no vibrational energy, substrate or electrode. The learned potential PET-MAD, with an electrostatic term of ours, relaxed 1158 arrangements of a face on 3 cuts of the crystal, with the inside held, and then 47 whole films. It also relaxed 1 start made from the forms that like films take at another thickness or strain, in a smaller cell or in a like compound. With steps from PET-MAD, r²SCAN+rVV10 relaxed 3 structures, and this is the lowest that keeps the phase. The others ended +0.11 and +0.32 eV from it. No larger cell was searched, and no other phase unless this film or a like one fell into it. Every atom was free, with no symmetry. The other functionals' values are single points on that structure and on its crystal's. By our own marks, a film keeps its phase if at most a twentieth of its middle layers' bonds break, as few are new, and as vectors they lie within 0.35 Å of the crystal's on average. A bond that moves by over 1.2 Å counts as broken.", "known_errors": ["r²SCAN+rVV10's bare surface energies, as means over Wulff shapes, against 17 measured on oxides, nearly all by calorimetry on powders: 28% off on average (our mark is 25%), and 7 are too large in size; the changes between them are 79% off (mark 50%), and 37 of 49 go the right way. This missed our marks. The measurements disagree too: monoclinic ZrO2 has 3.45 J/m² by its heat of solution (Radha et al., 2009), and 1.93 by that of adsorbing water (Drazin and Castro, 2015).", "r²SCAN+rVV10's shifts of the outer atoms, against 18 from diffraction on TiO2, Al2O3, MgO and ZnO: 64% off on average (our mark is 40%), and 12 are too large in size; 16 of 18 have the right sign. This missed our marks.", "The crystals' ionisation energies in HSE06, one-shot or self-consistent, against 9 from photoemission on oxides and GaN: 7% off on average (our mark is 10%), and 3 are too large in size; the changes between them are 71% off (mark 50%), and 24 of 27 go the right way. This missed our marks.", "A search with twice the effort, from another seed, found a lower form, by over 0.02 J/m², in 0 of 40 bare films that keep their phase. The largest gain was 0.00 J/m², or 0% of their mean surface energy.", "The records give the forms so found, but a film with no such start may have missed as much.", "In PBEsol, Quantum ESPRESSO's energies for each area differ from VASP's by 1.1% on average, in 82 of our bare films.", "On average over the 348 of our bare HfO2 films that had both, one-shot HSE06 differs from self-consistent HSE06 by 0.3% in the energy for each area, +0.05 eV (+0.6%) in the ionisation energy and +0.13 eV (+2.5%) in the gap.", "Another code, our DFT code, with its own PAW files, puts the polar, antipolar and tetragonal crystals' r²SCAN+rVV10 energies over the monoclinic's within 2.1 meV per cation of VASP's, and within 3.5%."], "doubts": ["It was cut through a plane of cations, which left at least one face grooved or stepped, with its outer plane only partly filled. Its layers here are equal groups of cations in order of their heights as cut, and one may span two planes."], "thickness_at_the_crystal's_density_nm": 1.45, "r²SCAN+rVV10_phase": "Of the 152 bonds that its middle has as cut, it has broken 0, and it has made 0 new. As vectors they lie 0.12 Å from the crystal's. The coordination there is 6.7. So it keeps its phase.", "energies": {"about": "The film's energy over that of its crystal, for the area of its two faces, so it's their mean.", "surface_energy_J_per_m2": {"r²SCAN+rVV10": 2.038, "r²SCAN": 1.754, "PBEsol": 1.638, "LDA": 1.893, "one-shot HSE06": 1.572, "spread_as_percent_of_the_main_value": 23}, "the_compound's_usual_phase": "monoclinic (P2₁/c)", "the_film's_energy_over_that_phase's_crystal_meV_per_cation": {"r²SCAN+rVV10": 625.0, "r²SCAN": 561.0, "PBEsol": 526.3, "LDA": 587.3, "one-shot HSE06": 519.4}, "its_own_crystal's_part_of_that_meV_per_cation": {"r²SCAN+rVV10": 44.8, "r²SCAN": 61.7, "PBEsol": 60.0, "LDA": 48.6, "one-shot HSE06": 71.9}}, "r²SCAN+rVV10_stress": {"about": "The film's stress beyond its crystal's, as the mean of its two faces. It's positive where a face would shrink, and x is along the cell's first axis.", "surface_stress_N_per_m": {"xx": -1.34, "yy": 2.77, "xy": -0.72}}, "r²SCAN+rVV10_polarisation": {"cations'_mean_shift_against_the_anions_along_x_y_and_the_normal_A": {"in_the_crystal": [-0.287, 0.0, 0.0], "in_the_film's_middle": [-0.268, -0.004, 0.0]}, "about_that_shift": "The film's is the crystal's, plus the mean change in each middle cation's offset from the centre of the 8 anions that are its nearest in the unstrained crystal.", "that_shift_in_the_middle_along_the_crystal's_as_percent_of_it": 93}, "levels_eV": {"the_top's_vacuum_over_the_bottom's": {"r²SCAN+rVV10": -0.86, "r²SCAN": -0.87, "PBEsol": -0.8, "LDA": -0.79}, "about_the_edges": "Against the vacuum beside each face. The film's own edges are its last filled and first empty levels, wherever in the film they lie. The crystal's edges are those of the bulk, placed by the mean potential at the middle layers' cations, so they leave out surface states and confinement.", "the_film's_own_edges": {"r²SCAN+rVV10": {"top": {"ionisation_energy": 6.31, "electron_affinity": 1.89}, "bottom": {"ionisation_energy": 7.17, "electron_affinity": 2.76}, "gap": 4.42}, "one-shot HSE06": {"top": {"ionisation_energy": 7.07, "electron_affinity": 1.53}, "bottom": {"ionisation_energy": 7.93, "electron_affinity": 2.4}, "gap": 5.54}}, "the_crystal's_edges": {"r²SCAN+rVV10": {"top": {"ionisation_energy": 6.65, "electron_affinity": 1.64}, "bottom": {"ionisation_energy": 7.51, "electron_affinity": 2.51}, "gap": 5.01}, "one-shot HSE06": {"top": {"ionisation_energy": 7.4, "electron_affinity": 1.13}, "bottom": {"ionisation_energy": 8.27, "electron_affinity": 2.0}, "gap": 6.27}}}, "r²SCAN+rVV10_structure": {"about": "Coordinations are Hoppe's effective ones, with their weighted bond lengths. An anion's charge is Bader's, with its hydrogens'. A face's anions are those down to 1.2 Å under its outer layer of cations.", "space_group_within_0.05_A": "P1", "its_cut_leaves_two_like_faces": false, "the_crystal": {"coordination": 6.8, "bond_A": 2.131, "bader_charge_e": 2.66, "anions": ["8 O on 3 cations at 2.10 Å, -1.32 e", "8 O on 4 cations at 2.17 Å, -1.34 e"]}, "layers_of_cations_from_the_top": {"coordination": [5.4, 6.3, 6.7, 6.8, 6.7, 6.6, 6.2, 5.0], "bond_A": [2.083, 2.115, 2.127, 2.129, 2.125, 2.12, 2.098, 2.05], "bader_charge_e": [2.61, 2.64, 2.66, 2.66, 2.66, 2.66, 2.63, 2.6]}, "each_face's_anions_and_any_foreign_ones_inside": {"top": ["3 O on 2 cations at 2.00 Å, -1.26 e", "7 O on 3 cations at 2.12 Å, -1.32 e", "2 O on 4 cations at 2.16 Å, -1.31 e"], "bottom": ["4 O on 2 cations at 1.98 Å, -1.27 e", "5 O on 3 cations at 2.12 Å, -1.31 e", "1 O on 4 cations at 2.16 Å, -1.33 e"]}, "cell_A": [[10.076, 0.0, 0.0], [0.0, 7.242, 0.0], [0.0, 0.0, 29.5]], "fractional_positions": {"O": "0.7483 0.0406 0.7631; 0.0408 0.6620 0.7600; 0.0022 0.0474 0.7561; 0.7868 0.5423 0.7461; 0.5760 0.3194 0.7234; 0.0430 0.3382 0.7167; 0.5046 0.7998 0.6994; 0.2397 0.8210 0.6946; 0.3006 0.2049 0.6944; 0.7482 0.8226 0.6904; 0.8025 0.1992 0.6874; 0.9896 0.8230 0.6863; 0.2490 0.5269 0.6462; 0.7468 0.5210 0.6430; 0.5536 0.1297 0.6428; 0.4967 0.5093 0.6412; 0.0539 0.1396 0.6407; 0.9956 0.5203 0.6376; 0.3033 0.0079 0.6150; 0.8061 0.0183 0.6098; 0.5572 0.8045 0.6008; 0.0520 0.8093 0.5971; 0.2485 0.3050 0.5739; 0.3084 0.6839 0.5716; 0.7458 0.3104 0.5700; 0.4966 0.2875 0.5685; 0.7977 0.6814 0.5679; 0.9989 0.2939 0.5674; 0.2495 0.0075 0.5209; 0.7472 0.0083 0.5204; 0.0527 0.6182 0.5203; 0.5538 0.6118 0.5189; 0.4982 0.9865 0.5168; 0.9975 0.9938 0.5164; 0.3000 0.4882 0.4924; 0.8056 0.4964 0.4894; 0.0565 0.2860 0.4772; 0.5479 0.2848 0.4742; 0.2466 0.7811 0.4514; 0.7457 0.7893 0.4495; 0.7924 0.1789 0.4473; 0.9972 0.7764 0.4454; 0.3075 0.1584 0.4454; 0.4948 0.7521 0.4435; 0.0437 0.1004 0.3997; 0.9942 0.4801 0.3983; 0.2424 0.4827 0.3982; 0.7477 0.5026 0.3963; 0.5527 0.0661 0.3962; 0.4948 0.4538 0.3869; 0.8122 0.9872 0.3733; 0.2789 0.9516 0.3697; 0.5150 0.7658 0.3442; 0.0343 0.7512 0.3436; 0.7210 0.2608 0.3324; 0.2456 0.2554 0.3296; 0.7566 0.7237 0.3269; 0.9933 0.2692 0.3258; 0.2828 0.6264 0.3186; 0.4773 0.1416 0.3153; 0.5538 0.5259 0.2718; 0.1645 0.0066 0.2715; 0.4064 0.8907 0.2406; 0.3162 0.3833 0.2369", "Hf": "0.8690 0.2715 0.7466; 0.8833 0.8152 0.7458; 0.6181 0.0566 0.7052; 0.1314 0.0686 0.7004; 0.6268 0.5658 0.6982; 0.1097 0.5975 0.6981; 0.3744 0.7647 0.6416; 0.3695 0.2760 0.6340; 0.8663 0.7669 0.6306; 0.8752 0.2857 0.6259; 0.1287 0.5418 0.5815; 0.6158 0.5361 0.5812; 0.6205 0.0527 0.5772; 0.1248 0.0553 0.5764; 0.3716 0.2413 0.5121; 0.8727 0.2451 0.5109; 0.3720 0.7548 0.5084; 0.8720 0.7644 0.5071; 0.6230 0.0156 0.4599; 0.1242 0.0180 0.4580; 0.1196 0.5371 0.4564; 0.6251 0.5283 0.4536; 0.8725 0.7290 0.3882; 0.3663 0.7120 0.3879; 0.8650 0.2544 0.3835; 0.3782 0.2152 0.3818; 0.1197 0.4810 0.3418; 0.6385 0.9876 0.3365; 0.1070 0.0198 0.3342; 0.6285 0.5143 0.3326; 0.3363 0.1325 0.2653; 0.3817 0.6274 0.2602"}}, "run_times": ["a crystal's r²SCAN+rVV10 relaxation in VASP, with steps from PET-MAD (12 atoms): 430 s on 8 vCPUs (AMD EPYC).", "a search of the faces with the learned potential PET-MAD, 7 runs (48 to 96 atoms): 126 to 966 s each on 16 vCPUs (AMD EPYC, Intel Xeon).", "a film's r²SCAN+rVV10 relaxation in VASP, with steps from PET-MAD, 4 runs (48 to 96 atoms): 416 to 1,196 s each on 16 vCPUs (AMD EPYC).", "relaxations with the learned potential PET-MAD, 7 runs (48 to 96 atoms): 26 to 71 s each on 8 vCPUs (AMD EPYC, Intel Xeon).", "a film's single points in VASP, in r²SCAN+rVV10, r²SCAN, PBEsol and the LDA, with Bader's charges by critic2 (96 atoms): 1,813 s on 16 vCPUs (Intel Xeon).", "a film's one-shot HSE06 single point in VASP, after one in r²SCAN+rVV10 (96 atoms): 1,114 s on 32 vCPUs (Intel Xeon).", "a crystal's single points in VASP, in r²SCAN+rVV10, r²SCAN, PBEsol and the LDA, with Bader's charges by critic2, 2 runs (12 to 24 atoms): 257 to 354 s each on 8 vCPUs (AMD EPYC).", "a crystal's one-shot HSE06 single point in VASP, after one in r²SCAN+rVV10 (24 atoms): 183 s on 16 vCPUs (Intel Xeon).", "a crystal's one-shot HSE06 single point in VASP, after one in r²SCAN+rVV10, 2 runs (12 atoms): 124 to 135 s each on 8 vCPUs (AMD EPYC).", "a crystal's r²SCAN+rVV10 relaxation in VASP, with steps from PET-MAD (12 atoms): 473 s on 16 vCPUs (AMD EPYC).", "a crystal's single points in VASP, in r²SCAN+rVV10, r²SCAN, PBEsol and the LDA, with Bader's charges by critic2 (12 atoms): 176 s on 16 vCPUs (AMD EPYC)."]}